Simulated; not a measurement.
{"formula": "V2MnRh9", "space_group": "P4/mmm", "property": "magnetic moments under pressure", "method": {"name": "r²SCAN, from cells of slightly less and more volume with the shape and atoms relaxed, at 0 K", "program": "dft", "known_error": "In our tests of r²SCAN on three strongly magnetic metals, the net moment's fall with pressure was within 12% of the measured one in two of them, but three times too small in YFe₂, and in 29 crystals whose d ln m/d ln V was 1 or more, another meta-GGA found no magnetic order in half, and typically differed by a factor of two in the rest."}, "notes": ["The remaining notes are on the crystal's structure and ground state.", "r²SCAN can give a metal moments that are too large, or that the real one lacks, and can choose the wrong order."], "caution": "The crystal's structure or ground state is in some doubt; see the notes after the results.", "structure": {"cell": {"a": 3.784, "c": 11.354}, "sites": [["V", "2g", 0, 0, 0.3298], ["Mn", "1a", 0, 0, 0], ["Rh", "1c", 0.5, 0.5, 0], ["Rh", "2e", 0, 0.5, 0.5], ["Rh", "2h", 0.5, 0.5, 0.3358], ["Rh", "4i", 0, 0.5, 0.1726]], "relaxed_in": "r²SCAN", "starting_structure": "a calculated one from the Alexandria database"}, "values": {"log_moment_slope_with_log_volume": 0.71, "hydrostatic_bulk_modulus_GPa": 252}, "ground_state": {"method": "r²SCAN", "program": "dft", "energy_above_hull_meV_per_atom": 0, "magnetic_order": "antiferromagnetic", "kind_of_order_is_decided_in_this_method": false}, "notes_on_the_results": {"notes": ["With 2% less and more volume (steps of 0.02 in ln V), and the shape and atoms relaxed, in the same magnetic order, the pressure changes by +5.30 and −4.79 GPa, which is a bulk modulus of 252 GPa. Each 1% of volume changes a by 0.33% and c by 0.34%.", "The integral of the spin density's size, which is 0.40 μB per atom, changes by −1.46% when squeezed and by +1.38% when stretched, so d ln m/d ln V is 0.71.", "The remaining notes are on the crystal's structure and ground state.", "The magnetic order is undecided, since the lowest states are too close to rank with confidence."]}, "run_times": {"this_property": ["r²SCAN relaxation in a fixed cell, 5 runs (24 atoms, 324 k-points, spin-polarised): from 36 s (1 step) to 73 s (3 steps) on 16 vCPUs, summing to 5.0 min."]}}